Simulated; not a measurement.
{"formula": "Hf2PdPt5", "space_group": "Pbam", "property": "plasma frequency and Fermi velocity", "method": {"name": "r²SCAN", "program": "The DFT code and BoltzTraP2 26.3.1", "known_error": "In our tests on 28 metals, its plasma frequencies missed the measured ones by 13% in the median and were mostly too high, most of all in the magnets Fe and FeSn, at 1.7 and 2.6 times the measured."}, "notes": ["BoltzTraP2 interpolated the bands from 368 irreducible k-points. The sums over the Fermi surface are at 300 K, without spin–orbit coupling. The plasma frequency is Drude's, unscreened. All electrons are taken to have one mean free path λ, which isn't calculated. Correlations that make electrons heavier are left out."], "values": {"plasma_frequency_eV": 2.38, "rms_fermi_velocity_1e5_m_per_s": 7.73, "resistivity_times_mean_free_path_1e-16_ohm_m2": 73.5, "lowest_plasma_frequency_eV": 2.35, "highest_plasma_frequency_eV": 2.41, "resistivity_times_mean_free_path_along_best_axis_1e-16_ohm_m2": 72.7, "resistivity_times_mean_free_path_along_worst_axis_1e-16_ohm_m2": 75.0}, "structure": {"cell": {"a": 5.654, "b": 11.314, "c": 4.009}, "sites": [["Hf", "4g", 0.2489, 0.3749, 0], ["Pd", "2b", 0, 0, 0.5], ["Pt", "2d", 0, 0.5, 0.5], ["Pt", "4g", 0.2489, 0.1243, 0], ["Pt", "4h", 0.0008, 0.7499, 0.5]], "relaxed_in": "r²SCAN", "starting_structure": "a calculated one from the Alexandria database"}, "ground_state": {"method": "r²SCAN", "program": "dft", "energy_above_hull_meV_per_atom": 2, "magnetic_order": "none"}, "notes_on_the_results": {"notes": ["The plasma frequency is 2.41 eV along c, 2.38 along a and 2.35 along b, with a root mean square of 2.38. On their own k-mesh, these sums have 0.058 states per eV and atom at the Fermi level.", "The resistivity times λ is 72.7 × 10⁻¹⁶ Ω m² along a, 73.0 along c and 75.0 along b, with a harmonic mean of 73.5."]}, "run_times": {"this_property": ["r²SCAN single point with band energies, 5 runs (16 atoms, 180 k-points): from 18 s (bands at 150 k-points) to 48 s (bands at 320 k-points) on 16 vCPUs, summing to 2.4 min.", "BoltzTraP2, band interpolation and Boltzmann transport, 3 runs (16 atoms): from 6 s (6 bands, 64 irreducible k-points) to 12 s (7 bands, 368 irreducible k-points) on 4 vCPUs (Intel Xeon), summing to 29 s.", "Together these used 41 vCPU-minutes."]}}